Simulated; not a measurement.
{"title": "On NiCl₂(10-14), one Ni atom takes 2 acac in exchange for the surface's halide", "sort": "ligand exchange", "process": "A model of a step in thermal atomic layer etching. Materials and reagents are varied systematically, so this pair needn't be a known or workable etch.", "surface": "NiCl₂(10-14). The reacting atom is one of the top Ni atoms, chosen for its low coordination. It starts with 5 Cl as neighbours, of which no Cl is terminal.", "notation": "Each energy is that of its equation's right side less the left, so it's negative where energy is released. What isn't in square brackets is a gas. acac is acetylacetonate.", "series": [{"series": "On chlorides, heavier halides and chlorinated surfaces, a metal atom takes 2 acac in exchange for the surface's halide", "what_changes": "the surface", "here": "NiCl₂(10-14)"}, {"series": "On the (10-14) face of a dichloride of the CdCl₂ type, a metal atom takes 2 acac in exchange for the surface's halide", "what_changes": "the compound", "here": "NiCl₂"}, {"series": "On NiCl₂(10-14), one Ni atom takes 2 of an anionic ligand in exchange for the surface's halide", "what_changes": "the ligand", "here": "acac"}, {"series": "On NiCl₂(10-14), one Ni atom takes one acac after another", "what_changes": "their number", "here": 2}, {"series": "On chlorides, heavier halides and chlorinated surfaces, a metal atom takes as many acac as its valence", "what_changes": "the surface", "here": "NiCl₂(10-14)"}], "method": {"slab": "The slab was cut from the crystal, at r²SCAN+rVV10's lattice, as a stoichiometric and nonpolar one whose ending the learned potential PET-MAD chose. Both its sides were relaxed in r²SCAN+rVV10 before its lowest atoms were held. Its ions start in high spin, all parallel. The searches for lower electronic states keep that order, and no Hubbard U is used. For this record DFT relaxed all but the 18 held atoms of the slab's 72 (Ni₂₄Cl₄₈), in a periodic cell of 12.48 by 12.48 Å at 112° (1.44 nm²) that is 27.5 Å high.", "dft": "Plane-wave PAW DFT in our DFT code, with a cutoff of 570 eV (around which the plane waves fade out), the Γ point alone, Gaussian smearing of 0.02 eV and a dipole correction. Each gas is one molecule in a box, at the same cutoff. Structures were converged on r²SCAN+rVV10's own forces, to 0.03 eV/Å unless a doubt says otherwise, by our optimiser, in which a learned potential only chooses the next point. Each energy is then a single point with a search for lower electronic states, magnetic ones included. The values in HSE06-D3(BJ), rev-vdW-DF2, RPBE and ωB97M-V are such single points on r²SCAN+rVV10's structures, and not those methods' own minima or saddles. RPBE has no dispersion term, so can put a state that dispersion binds, as it does a large adsorbed molecule, far too high.", "search": "Each changed surface was searched with the potential PET-MAD-S 1.6, learned from r²SCAN without spin, with D3(BJ) added, in 144 to 480 relaxations from random starts, short hot dynamics, ligands placed anew and hops of anions. That potential was shown Mg in place of Ni, and Zn for the reacting atom. The lowest forms were then annealed and ranked again by a second learned potential, for further starts. Only forms in which every ligand is whole and bonded to the reacting atom, and no other metal atom has moved by over 1.6 Å, were counted. Those counts include a deeper search, from new starts and with more moves of anions, for the surface with 2 acac on its Ni atom and 2 Cl fewer and the surface without its Ni atom and 2 Cl. The vacancy was also searched without the limit on moves, which gained 0.1 eV at most. Molecules' shapes and spins were searched with the learned potential OrbMol-v2. DFT relaxed the lowest one or few of each, and its own lowest is given. A lower form may exist.", "crystal": "The bulk crystal is NiCl₂ in the space group R-3m, relaxed in r²SCAN+rVV10, with a 7×7×7 mesh of k-points. It starts as a ferromagnet, and its largest moment in μB ends at 1.7 in HSE06-D3(BJ), 1.5 in RPBE, 1.4 in rev-vdW-DF2, 1.6 in r²SCAN+rVV10 and 1.7 in ωB97M-V."}, "known_errors": ["This sort missed our check against the temperatures at which chlorosilanes and TiCl₄ begin to etch fluoride powders, which tests only an order. Over 17 cases, the energy of an atom's whole removal from one flat face in r²SCAN+rVV10 put 28 of 38 like pairs (74%) in the measured order, where the mark was 75% and chance gives 50%. Those cases rest on seven slabs, and no other ligand or sort of surface was tested.", "A search with twice the effort and another seed led DFT to a form of one of the changed surfaces over 0.1 eV lower in 11 of 46 repeated cases (by up to 1.33 eV). Those repeats were made without any deeper search. On halides, slabs with 1.5 to 2.1 times the atoms changed 12 cases' energies by 0.076 eV on average (2.1% of their mean size), and by at most 0.22. VASP, on the same structures and where it found the same total moments, changed 26 cases' energies by 0.035 eV on average (1.3% of their mean size), and by at most 0.18. A finer k-mesh changed 24 cases' energies by 0.007 eV on average (0.2% of their mean size), and by at most 0.08.", "With two or more ligands on the atom, one search alone can miss a far lower form. ", "Molecules and crystals passed our check of the changes between like cases, against measured or tabulated enthalpies, which include the vibrations that these energies lack. r²SCAN+rVV10's mean errors, with their shares of the enthalpies' mean size, were 0.17 eV (5%) for 19 sublimations of halides, 0.10 eV (9%) for 13 gaseous dimers and adducts, 0.31 eV (33%) for 9 gas reactions that each exchange two to four F for Cl (half of it from InF₃ alone) and 0.33 eV (35%) for 4 reactions that form gaseous acetylacetonates. In the first two groups its values mostly lie above the enthalpies. On r²SCAN+rVV10's structures the four shares were 4, 8, 50 and 52% in HSE06-D3(BJ); 11, 10, 39 and 46% in rev-vdW-DF2; 43, 42, 41 and 53% in RPBE; 4, 5, 35 and 24% in ωB97M-V.", "Energies are electronic ones, extrapolated to no smearing, with no zero-point, thermal or entropy terms and no spin–orbit coupling. They hold for this slab and coverage, and the slab's size wasn't varied for this case.", "These are differences between minima. No barrier was calculated, nor any decomposition of the ligands, and each gas is the one written molecule, though some would condense or form larger ones."], "values": [{"quantity": "energy to take up the last ligand from its acid", "definition": "[the surface with 1 acac on its Ni atom and 1 Cl fewer] + Hacac → [the surface with 2 acac on its Ni atom and 2 Cl fewer] + HCl", "eV": {"r²SCAN+rVV10": 0.19, "HSE06-D3(BJ)": 0.33, "rev-vdW-DF2": 0.41, "RPBE": 1.37}, "agreement": "The 3 methods with dispersion agree on the sign, and span 0.22 eV, or 116% of r²SCAN+rVV10's value. RPBE, without dispersion, has the same sign as r²SCAN+rVV10."}, {"quantity": "energy for the atom to leave with its ligands", "definition": "[the surface with 2 acac on its Ni atom and 2 Cl fewer] → [the surface without its Ni atom and 2 Cl] + Ni(acac)₂", "eV": {"r²SCAN+rVV10": 2.35, "HSE06-D3(BJ)": 2.38, "rev-vdW-DF2": 1.15, "RPBE": -1.13}, "agreement": "The 3 methods with dispersion agree on the sign, and span 1.23 eV, or 52% of r²SCAN+rVV10's value. RPBE, without dispersion, has the opposite sign to r²SCAN+rVV10."}, {"quantity": "energy for the atom to leave as its plain halide", "definition": "[the starting surface] → [the surface without its Ni atom and 2 Cl] + NiCl₂", "eV": {"r²SCAN+rVV10": 3.42, "HSE06-D3(BJ)": 3.31, "rev-vdW-DF2": 2.75, "RPBE": 1.39, "ωB97M-V": 3.47}, "agreement": "The 4 methods with dispersion agree on the sign, and span 0.72 eV, or 21% of r²SCAN+rVV10's value. RPBE, without dispersion, has the same sign as r²SCAN+rVV10."}, {"quantity": "energy of the whole removal from this site", "definition": "[the starting surface] + 2 Hacac → [the surface without its Ni atom and 2 Cl] + Ni(acac)₂ + 2 HCl", "eV": {"r²SCAN+rVV10": 2.71, "HSE06-D3(BJ)": 3.0, "rev-vdW-DF2": 1.87, "RPBE": 1.08, "ωB97M-V": 2.96}, "agreement": "The 4 methods with dispersion agree on the sign, and span 1.13 eV, or 42% of r²SCAN+rVV10's value. RPBE, without dispersion, has the same sign as r²SCAN+rVV10."}, {"quantity": "energy of the whole removal from the bulk crystal", "definition": "[one Ni atom's share of the bulk crystal] + 2 Hacac → Ni(acac)₂ + 2 HCl", "eV": {"r²SCAN+rVV10": 1.9, "HSE06-D3(BJ)": 2.26, "rev-vdW-DF2": 1.15, "RPBE": 0.58, "ωB97M-V": 2.11}, "agreement": "The 4 methods with dispersion agree on the sign, and span 1.11 eV, or 58% of r²SCAN+rVV10's value. RPBE, without dispersion, has the same sign as r²SCAN+rVV10."}], "notes": ["For Ni(acac)₂, a form whose total moment is 2 μB larger lies only 0.26 eV higher in r²SCAN+rVV10. The other methods didn't calculate it.", "In RPBE and rev-vdW-DF2 a slab has next to no gap where r²SCAN+rVV10 gives it one, so those values are less sure.", "HSE06-D3(BJ)'s values are less sure, since the program warned of the surface with 1 acac on its Ni atom and 1 Cl fewer and the surface with 2 acac on its Ni atom and 2 Cl fewer (dispersion reference change).", "D3's coefficients for Ni switch near these structures, by a step of about 0.05 eV for each such atom, so HSE06-D3(BJ)'s values, and any that build on them, are less sure."], "states": {"about": "All of these are r²SCAN+rVV10's, unless a key names another method. An atom's number is its place in the cell, and a bonded neighbour is any atom within about 1.3 times the sum of the covalent radii. Atoms' moments are Hirshfeld's. A slab's gap and edges are those of the whole thin slab at its k-points, surface states and underside included, so they aren't the material's own. Where a molecule has no bound empty level, its LUMO is a state of its box. The dipole is the whole cell's, and is positive where its positive end is on top. Numbers differ from state to state. Positions are those of the reacting atom, its ligands and their bonded neighbours, or of the atoms around a vacancy, with the vacuum along +z.", "each": [{"state": "the starting surface", "formula": "Ni₂₄Cl₄₈", "bonded_neighbours_Å": {"Ni23": "Cl61 2.30, Cl66 2.30, Cl48 2.32, Cl58 2.41, Cl57 2.41"}, "bonds_that_tie_it_to_the_surface_Å": {"Ni23": [2.3, 2.3, 2.32, 2.41, 2.41]}, "bader_charges_e": {"Ni23": 1.11}, "moments_muB": {"cell": 48.0, "Ni23": 1.62, "sizes on the other Ni": "1.59 to 1.62"}, "gap_eV": {"r²SCAN+rVV10": 1.77, "HSE06-D3(BJ)": 3.66}, "band_edges_from_the_vacuum_eV": {"r²SCAN+rVV10": {"highest_filled": -6.74, "lowest_empty": -4.97}, "HSE06-D3(BJ)": {"highest_filled": -7.54, "lowest_empty": -3.88}}, "dipole_e_Å": 0.0, "positions_Å": "Ni23 9.66 1.98 13.49; Cl48 9.74 2.10 11.17; Cl57 9.17 4.34 13.56; Cl58 12.03 2.41 13.56; Cl61 10.26 -0.20 13.86; Cl66 7.41 1.73 13.87"}, {"state": "the surface with 1 acac on its Ni atom and 1 Cl fewer", "formula": "Ni₂₄C₅H₇O₂Cl₄₇", "other_starts_relaxed_by_dft_lie_higher_by_eV": [0.0, 0.0, 0.0], "bonded_neighbours_Å": {"Ni23": "O72 1.95, O78 2.08, Cl65 2.39, Cl58 2.42, Cl57 2.45, Cl48 2.46"}, "bonds_that_tie_it_to_the_surface_Å": {"Ni23": [2.39, 2.42, 2.45, 2.46]}, "ligands'_bonds_to_metal_atoms_Å": ["acac: O72–Ni23 1.95, O78–Ni23 2.08, O78–Ni24 2.06"], "rise_from_its_starting_place_Å": 0.34, "bader_charges_e": {"Ni23": 1.21, "O72": -1.19, "O78": -1.22, "sum over the ligands": -0.61}, "moments_muB": {"cell": 48.0, "Ni23": 1.62, "sizes on the other Ni": "1.59 to 1.64"}, "gap_eV": {"r²SCAN+rVV10": 1.5, "HSE06-D3(BJ)": 3.18}, "dipole_e_Å": 0.58}, {"state": "the surface with 2 acac on its Ni atom and 2 Cl fewer", "formula": "Ni₂₄C₁₀H₁₄O₄Cl₄₆", "other_starts_relaxed_by_dft_lie_higher_by_eV": [0.0, 0.03, 0.28], "bonded_neighbours_Å": {"Ni23": "O91 1.99, O71 2.01, O77 2.06, Cl57 2.36, Cl58 2.41, Cl48 2.45"}, "bonds_that_tie_it_to_the_surface_Å": {"Ni23": [2.36, 2.41, 2.45]}, "ligands'_bonds_to_metal_atoms_Å": ["acac: O71–Ni22 2.18, O71–Ni23 2.01, O77–Ni23 2.06, O77–Ni24 2.09", "acac: O85–Ni22 1.96, O91–Ni23 1.99"], "rise_from_its_starting_place_Å": 0.29, "bader_charges_e": {"Ni23": 1.27, "O71": -1.2, "O77": -1.22, "O85": -1.24, "O91": -1.25, "sum over the ligands": -1.28}, "moments_muB": {"cell": 48.0, "Ni23": 1.64, "sizes on the other Ni": "1.58 to 1.65"}, "gap_eV": {"r²SCAN+rVV10": 0.81, "HSE06-D3(BJ)": 2.35}, "band_edges_from_the_vacuum_eV": {"r²SCAN+rVV10": {"highest_filled": -5.36, "lowest_empty": -4.55}, "HSE06-D3(BJ)": {"highest_filled": -5.87, "lowest_empty": -3.52}}, "dipole_e_Å": 0.54, "positions_Å": "Ni22 7.01 3.99 13.80; Ni23 9.86 2.31 13.78; Ni24 12.48 0.21 13.57; Cl48 9.80 2.15 11.33; Cl57 9.33 4.60 13.51; Cl58 12.25 2.55 13.58; O71 7.88 2.00 13.88; C72 7.52 1.04 14.66; C73 6.16 1.13 15.26; C74 8.32 -0.06 15.01; C75 9.65 -0.37 14.72; C76 10.23 -1.59 15.34; O77 10.43 0.35 13.98; H78 5.91 0.26 15.85; H79 5.41 1.27 14.48; H80 6.13 2.03 15.89; H81 7.83 -0.78 15.65; H82 11.11 -1.31 15.93; H83 10.57 -2.29 14.57; H84 9.52 -2.10 15.98; O85 7.41 3.97 15.72; C86 8.10 4.76 16.45; C87 7.49 6.09 16.82; C88 9.38 4.46 16.93; C89 10.21 3.38 16.59; C90 11.55 3.29 17.28; O91 9.97 2.46 15.75; H92 7.74 6.81 16.04; H93 7.88 6.46 17.76; H94 6.41 6.00 16.85; H95 9.79 5.17 17.64; H96 11.65 3.96 18.13; H97 12.33 3.54 16.55; H98 11.73 2.26 17.59"}, {"state": "Hacac", "formula": "C₅H₈O₂", "bonded_neighbours_Å": {"H1": "O8 1.03"}, "bader_charges_e": {"H1": 0.65, "O8": -1.2}}, {"state": "HCl", "formula": "HCl", "bonded_neighbours_Å": {"H1": "Cl2 1.28"}, "bader_charges_e": {"H1": 0.29, "Cl2": -0.29}}, {"state": "the surface without its Ni atom and 2 Cl", "formula": "Ni₂₃Cl₄₆", "other_starts_relaxed_by_dft_lie_higher_by_eV": [0.0, 1.11], "bonded_neighbours_Å": {"Cl47": "Ni19 2.32, Ni16 2.32", "Cl57": "Ni23 2.20, Ni19 2.41", "Cl56": "Ni22 2.20, Ni16 2.41", "Ni23": "Cl57 2.20, Cl59 2.24, Cl60 2.29, Cl58 2.30", "Ni22": "Cl56 2.20, Cl63 2.24, Cl54 2.29, Cl45 2.29", "Cl59": "Ni23 2.24, Ni17 2.34", "Ni21": "Cl52 2.36, Cl53 2.37, Cl55 2.38, Cl58 2.40, Cl33 2.40, Cl60 2.44", "Ni17": "Cl61 2.29, Cl33 2.32, Cl59 2.34, Cl48 2.39, Cl60 2.41"}, "moments_muB": {"cell": 46.0, "sizes on the other Ni": "1.59 to 1.64"}, "gap_eV": {"r²SCAN+rVV10": 1.41, "HSE06-D3(BJ)": 3.27}, "dipole_e_Å": 0.2, "positions_Å": "Ni17 15.47 -1.84 13.50; Ni21 15.00 0.59 11.11; Ni22 6.77 4.25 13.47; Ni23 12.85 0.17 13.47; Cl47 9.73 2.09 11.12; Cl56 8.97 4.28 13.61; Cl57 12.05 2.21 13.61; Cl59 13.18 -2.00 13.97"}, {"state": "Ni(acac)₂", "formula": "NiC₁₀H₁₄O₄", "other_starts_relaxed_by_dft_lie_higher_by_eV": [0.26], "bonded_neighbours_Å": {"Ni1": "O2 1.83, O22 1.83, O8 1.83, O16 1.83"}, "bader_charges_e": {"Ni1": 1.12, "O2": -1.15, "O8": -1.15, "O16": -1.15, "O22": -1.15}, "homo_lumo_gap_eV": {"r²SCAN+rVV10": 2.27, "HSE06-D3(BJ)": 4.25}, "positions_Å": "Ni1 9.99 9.51 11.00; O2 8.49 8.48 10.81; C3 7.89 8.23 9.72; C4 6.68 7.36 9.86; C5 8.28 8.70 8.46; C6 9.40 9.51 8.29; C7 9.79 9.99 6.93; O8 10.17 9.90 9.23; H9 6.19 7.17 8.91; H10 5.97 7.83 10.54; H11 6.97 6.41 10.32; H12 7.70 8.42 7.60; H13 9.11 9.63 6.16; H14 10.80 9.66 6.70; H15 9.80 11.09 6.92; O16 11.50 10.53 11.20; C17 12.10 10.78 12.29; C18 13.31 11.66 12.15; C19 11.71 10.31 13.54; C20 10.59 9.50 13.72; C21 10.20 9.01 15.08; O22 9.82 9.11 12.78; H23 13.02 12.61 11.69; H24 13.80 11.84 13.10; H25 14.02 11.18 11.46; H26 12.29 10.59 14.41; H27 9.19 9.34 15.31; H28 10.19 7.92 15.09; H29 10.88 9.37 15.85"}, {"state": "NiCl₂", "formula": "NiCl₂", "bonded_neighbours_Å": {"Ni1": "Cl3 2.04, Cl2 2.04"}, "bader_charges_e": {"Ni1": 0.99, "Cl3": -0.49}, "moments_muB": {"molecule": 2.0, "Ni1": 1.55, "Cl2": 0.22, "Cl3": 0.22}}]}, "run_times": ["r²SCAN+rVV10 relaxation in our DFT code, with the learned potential PET-MAD choosing the steps, 15 runs (69 to 98 atoms): 149 to 750 s each on 16 vCPUs (AMD EPYC, Intel Xeon).", "r²SCAN+rVV10 single point in our DFT code, with a search for lower electronic states, 15 runs (69 to 98 atoms): 85 to 326 s each on 16 vCPUs (AMD EPYC, Intel Xeon).", "search for low forms with the learned potential PET-MAD and D3(BJ), 5 runs (69 to 98 atoms): 607 to 2,108 s each on 16 vCPUs (AMD EPYC, Intel Xeon).", "search for low forms with the learned potential PET-MAD and D3(BJ), 3 runs (69 to 72 atoms): 618 to 865 s each on 32 vCPUs (AMD EPYC, Intel Xeon).", "rev-vdW-DF2 single point in our DFT code, with a search for lower electronic states, 5 runs (69 to 98 atoms): 80 to 385 s each on 16 vCPUs (AMD EPYC, Intel Xeon).", "RPBE single point in our DFT code, with a search for lower electronic states, 5 runs (69 to 98 atoms): 42 to 148 s each on 16 vCPUs (AMD EPYC).", "HSE06-D3(BJ) single point in our DFT code, with a search for lower electronic states, 5 runs (69 to 98 atoms): 21 to 28 s each on one H200.", "ωB97M-V single point in our DFT code, with a search for lower electronic states, 4 runs (69 to 85 atoms): 49 to 63 s each on one H200.", "anneals by molecular dynamics, and relaxations with a learned potential, and not DFT, 4 runs (69 to 98 atoms): 97 to 121 s each on one shared H100.", "search for a molecule's low forms with the learned potential OrbMol-v2, 4 runs (2 to 29 atoms): 9 to 1,037 s each on 8 vCPUs (AMD EPYC).", "r²SCAN+rVV10 relaxation of a molecule in our DFT code, with the learned potential OrbMol-v2 choosing the steps, 6 runs (2 to 29 atoms): 13 to 1,921 s each on 16 vCPUs (AMD EPYC).", "r²SCAN+rVV10 single point of a molecule in our DFT code, with a search for lower electronic states, 3 runs (2 to 15 atoms): 37 to 88 s each on 8 vCPUs (AMD EPYC).", "rev-vdW-DF2 single point of a molecule in our DFT code, with a search for lower electronic states, 3 runs (2 to 15 atoms): 21 to 54 s each on 8 vCPUs (AMD EPYC).", "RPBE single point of a molecule in our DFT code, with a search for lower electronic states, 3 runs (2 to 15 atoms): 9 to 25 s each on 8 vCPUs (AMD EPYC).", "HSE06-D3(BJ) single point of a molecule in our DFT code, with a search for lower electronic states, 2 runs (3 to 15 atoms): 13 s each on one H200.", "ωB97M-V single point of a molecule in our DFT code, with a search for lower electronic states, 2 runs (3 to 15 atoms): 21 to 22 s each on one H200.", "HSE06-D3(BJ) single point of a molecule in our DFT code, with a search for lower electronic states (2 atoms): 17 s on 8 vCPUs (AMD EPYC).", "ωB97M-V single point of a molecule in our DFT code, with a search for lower electronic states (2 atoms): 60 s on 8 vCPUs (AMD EPYC).", "r²SCAN+rVV10 single point of a molecule in our DFT code, with a search for lower electronic states, 2 runs (29 atoms): 105 to 143 s each on 16 vCPUs (AMD EPYC).", "rev-vdW-DF2 single point of a molecule in our DFT code, with a search for lower electronic states (29 atoms): 65 s on 16 vCPUs (AMD EPYC).", "RPBE single point of a molecule in our DFT code, with a search for lower electronic states (29 atoms): 30 s on 16 vCPUs (AMD EPYC).", "HSE06-D3(BJ) single point of a molecule in our DFT code, with a search for lower electronic states (29 atoms): 38 s on one H100.", "ωB97M-V single point of a molecule in our DFT code, with a search for lower electronic states (29 atoms): 172 s on one H100.", "r²SCAN+rVV10 single point of the bulk crystal in our DFT code, with a search for lower electronic states (3 atoms): 4 s on 16 vCPUs (AMD EPYC).", "rev-vdW-DF2 single point of the bulk crystal in our DFT code, with a search for lower electronic states (3 atoms): 5 s on 16 vCPUs (AMD EPYC).", "RPBE single point of the bulk crystal in our DFT code, with a search for lower electronic states (3 atoms): 4 s on 16 vCPUs (AMD EPYC).", "HSE06-D3(BJ) single point of the bulk crystal in our DFT code, with a search for lower electronic states (3 atoms): 46 s on 16 vCPUs (AMD EPYC).", "ωB97M-V single point of the bulk crystal in our DFT code, with a search for lower electronic states (3 atoms): 14 s on one H200."]}